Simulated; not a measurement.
{"subject": "InGaZnO₄ with Sb on 4% of the Ga sites (4.9×10²⁰ cm⁻³)", "series": ["Dopants on 4% of the Ga sites of InGaZnO₄ (4.9×10²⁰ cm⁻³)", "Sb on Ga in InGaZnO₄"], "host": {"name": "InGaZnO₄", "space_group": "R3m", "conventional_vectors_ang": {"a": [-1.655, 2.867, 0.0], "b": [3.311, 0.0, 0.0], "c": [0.0, 0.0, -25.765]}, "about": "Its lattice was relaxed beforehand in our DFT code, with r²SCAN. It's a crystal with its Ga and Zn in separate layers. Real IGZO has those mixed, and in transistors is mostly amorphous.", "conduction_edge_at": "Γ", "valence_edge_at": "0.33 of the way from Γ to Z"}, "cell": {"about": "One neutral dopant in a periodic cell with the undoped lattice, so the dopants form an ordered array, all of them substitutional, with no pairs, clusters or compensating defects. It doesn't show whether so much can be dissolved, or how much of it would be active in a real sample. In particular, one neutral dopant can't form a negative DX centre by taking another's electron.", "formula": "Zn25In25Ga24O100Sb", "nearest_dopants_apart_ang": 12.8, "vectors_ang": [[0.0, -9.557, -8.588], [8.277, -4.779, 8.588], [-8.277, -4.779, 8.588]]}, "structure": {"method": "r²SCAN in VASP 6.6.1 (our patched build), on a k-mesh of 3×3×3, through Γ, with our own optimiser. PBEsol first relaxed 6 starts with no symmetry in a cell of 63 atoms: the dopant on its site, with its neighbours moved out or in, with a bond broken in either of two ways, and shaken. r²SCAN then relaxed the lowest few there, each with the symmetry that it nearly had, and the best once more with no symmetry and a bond stretched. That search was repeated in a cell of 28 atoms, where free electrons cost more, and its best form, if new, was tried too. The lowest, and up to five others that might be lower at this concentration, were then relaxed in this cell. A form with less symmetry is taken only if it's lower by about 0.03 eV. In r²SCAN, a dopant whose valence differs from the replaced atom's began with a moment, and unless one is given lost it, or was lower without it. A hybrid's own relaxation, which wasn't run, might trap a carrier that this leaves free.", "known_error": "The search can miss a lower form for a dopant with two or more spare electrons. ", "site": "Ga site, beside 5 O", "point_group": "3m", "keeps_the_site's_symmetry": true, "dopant's_move_ang": 0.04, "bonds_ang": ["O 2.098", "O 2.098", "O 2.098", "O 2.125", "O 2.143"], "the_replaced_atom's_bonds_ang": ["O 1.911", "O 1.911", "O 1.911", "O 1.954", "O 1.971"], "atoms_near_the_dopant_ang": ["Sb 0.000 0.000 0.000", "O -1.817 1.049 0.009", "O 1.817 1.049 0.009", "O 0.000 -2.098 0.009", "O 0.000 0.000 2.125", "O 0.000 0.000 -2.143", "Zn -1.721 0.993 -2.544", "Zn 1.720 0.993 -2.544", "Zn 0.000 -1.987 -2.544", "Ga 3.383 -0.011 0.044", "Ga -3.383 -0.011 0.044", "Ga -1.701 -2.924 0.044", "Ga 1.701 -2.924 0.044", "Ga 1.682 2.935 0.044", "Ga -1.682 2.935 0.044", "In -1.677 0.968 3.134", "In 1.677 0.968 3.134", "In 0.000 -1.937 3.134", "O -3.327 -1.921 0.021", "O 3.327 -1.921 0.021", "O 0.000 3.841 0.021", "O 1.654 2.890 -1.940", "O -1.654 2.890 -1.940", "O 3.330 -0.012 -1.940", "O -3.330 -0.012 -1.940", "O -1.675 -2.878 -1.940", "O 1.675 -2.878 -1.940", "O 3.312 -0.005 2.005", "O -3.312 -0.005 2.005", "O -1.660 -2.866 2.005", "O 1.660 -2.866 2.005", "O 1.652 2.871 2.005", "O -1.652 2.871 2.005"], "other_forms": [{"energy_over_it_eV": 0.15, "site": "Ga site, beside 5 O", "point_group": "m", "keeps_the_site's_symmetry": false, "dopant's_move_ang": 0.28, "bonds_ang": ["O 2.004", "O 2.004", "O 2.091", "O 2.097", "O 3.106"]}], "notes": ["Another site or form lies close, and the other methods might prefer it."]}, "lattice_strain": {"method": "r²SCAN in VASP 6.6.1 (our patched build): the doped cell's stress, less the undoped cell's and corrected for the plane waves' cutoff and the forces left on its atoms, over the host's stiffness. This is the strain that would free the cell, to first order, averaged over the dopant's orientations. It includes the free carriers' own effect. The bands below are at the undoped lattice, and the gap's further change is the undoped host's under this strain, in r²SCAN.", "known_error": "Against measured lattices, for 17 dopants in Si, Ge, diamond, GaAs, GaSb and two oxides, the median error in the strain over the dopants' density was 0.25 Å³, or 9%, with every sign right, which passed our check. In those oxides, Nb's in SrTiO₃ was 1% too large, and Sn's in In₂O₃ 37% too small. It has no layered host.", "mean_linear_strain_percent": 0.229, "by_axis_percent": {"across c": 0.244, "along c": 0.199}, "linear_strain_over_the_dopants'_density_ang3": 4.67, "gap's_further_change_eV": -0.026}, "bands": {"method": "Each method is a self-consistent run in VASP 6.6.1 (our patched build) on the structure above, with a Gaussian smearing of 0.08 eV and no spin–orbit coupling. Our own script unfolds its orbitals by projecting them on the host's Bloch states. A doped cell's band edge is where most of the weight of the host's edge state has gone, so the dopant's own states may lie in the gap beyond it. Where the dopant splits degenerate states, an edge or valley is the mean of those that fold onto one k-point of the cell. Changes are from the same cell with no dopant, and an edge's own shift is against the mean potential at the cores of the host's atoms beyond the dopant's neighbours. A share on an atom is that of the weight within all the atoms' spheres. Carriers count as free where over half of their orbital (or 35%, if that gives a whole number of them) lies on the host's few states nearest the edge, or nearly all on its nearest dozen, and the edge itself holds some. Two filled orbitals that share one such state evenly count as one. The plane waves reach 430 eV, with the PAW files Ga_d_GW, In_d_GW, O_GW, Sb_GW and Zn_GW. Levels are from the doped cell's valence edge, and their ranges are over the k-points that were run. The dopant's own are the states with over a quarter of their weight on it, within the energies that were looked at. For these levels, an edge that isn't well defined is taken as the undoped cell's, aligned by the potential at the cores, or, in a cell with no free carriers or partly filled band, as its lowest empty level, if that is higher.", "known_error": "Which of a dopant's carriers are bound, and its own levels, weren't checked against measurements, and one dopant in a cell can't be a mixture of charge states. Mo on 6.25% of In₂O₃'s In sites has no free electrons here in HSE06, though measured Mo-doped films have 2 to 5×10²⁰ cm⁻³. In our tests on F in ZnO and Al in Si, a cutoff of 620 eV with finer grids moved the meta-GGAs' change of gap, Fermi level and mass by at most 1%. For Al in 54 atoms of Si, a finer k-mesh moved HSE06's by 3%, 1% and under 1%. The array's shape matters. For 147 dopants in two shapes of cell, scaled to one concentration, r²SCAN's change of gap differed by a median of 0.012 eV (28% of it), and for one in ten by over 0.04 eV, or more than its own size. ", "r²SCAN, a meta-GGA": {"k_mesh": "3×3×3, through Γ", "spin": "It was run without spin.", "outcome": "It gives no free carriers.", "undoped_gap_eV": 1.749, "conduction_edge": {"note": "It isn't well defined, since the dopant spreads its weight over levels that lie well apart.", "split_between": [{"shift_eV": -0.449, "weight_percent": 61}, {"shift_eV": 0.51, "weight_percent": 39}]}, "valence_edge": {"shift_eV": -0.002, "weight_kept_percent": 99, "on_the_dopant_percent": 0.0}, "gap_between_the_cell's_filled_and_empty_bands_at_the_k_points_run_eV": 0.613, "conduction_band_at_the_level_that_one_electron_for_each_dopant_would_reach": {"slope_over_the_undoped_band's": 0.89, "with_only_the_seven_nearest_put_down_to_the_array": 0.87, "with_the_array's_own_slowing": 0.76, "weight_kept_percent": 78, "on_the_dopant_percent": 4.0, "mostly_in_its_shell": "s", "on_the_replaced_atom_when_undoped_percent": 0.6}, "impurity_bands_in_the_gap": [{"mean_eV": 1.58, "range_eV": [1.3, 1.65], "filled_percent": 100, "on_the_dopant_percent": 28, "on_its_neighbours_percent": 43, "can_hold_electrons": 2}], "dopant's_own_levels": [{"shell": "s", "lies": "in the gap", "mean_eV": 1.59, "range_eV": [1.5, 1.65], "filled_percent": 100, "on_the_dopant_percent": 28}], "energies_looked_at_eV": [-1.2, 5.8]}, "TASK, a meta-GGA made for band gaps": {"k_mesh": "3×3×3, through Γ", "spin": "It was run without spin.", "outcome": "It gives no free carriers.", "undoped_gap_eV": 2.669, "conduction_edge": {"note": "It isn't well defined, since the dopant spreads its weight over levels that lie well apart.", "split_between": [{"shift_eV": -0.84, "weight_percent": 36}, {"shift_eV": 0.317, "weight_percent": 64}]}, "valence_edge": {"shift_eV": -0.001, "weight_kept_percent": 99, "on_the_dopant_percent": 0.0}, "gap_between_the_cell's_filled_and_empty_bands_at_the_k_points_run_eV": 0.984, "conduction_band_at_the_level_that_one_electron_for_each_dopant_would_reach": {"slope_over_the_undoped_band's": 0.93, "with_only_the_seven_nearest_put_down_to_the_array": 0.91, "with_the_array's_own_slowing": 0.83, "weight_kept_percent": 85, "on_the_dopant_percent": 2.5, "mostly_in_its_shell": "s", "on_the_replaced_atom_when_undoped_percent": 0.8}, "impurity_bands_in_the_gap": [{"mean_eV": 1.96, "range_eV": [1.83, 2.0], "filled_percent": 100, "on_the_dopant_percent": 32, "on_its_neighbours_percent": 48, "can_hold_electrons": 2}], "dopant's_own_levels": [{"shell": "s", "lies": "in the gap", "mean_eV": 1.97, "range_eV": [1.83, 2.0], "filled_percent": 100, "on_the_dopant_percent": 32}], "energies_looked_at_eV": [-1.2, 6.5]}, "LAK, a meta-GGA made for gaps and bonding": {"k_mesh": "3×3×3, through Γ", "spin": "It was run without spin.", "outcome": "It gives no free carriers.", "undoped_gap_eV": 1.98, "conduction_edge": {"note": "It isn't well defined, since the dopant spreads its weight over levels that lie well apart.", "split_between": [{"shift_eV": -0.496, "weight_percent": 56}, {"shift_eV": 0.473, "weight_percent": 43}]}, "valence_edge": {"shift_eV": -0.002, "weight_kept_percent": 99, "on_the_dopant_percent": 0.0}, "gap_between_the_cell's_filled_and_empty_bands_at_the_k_points_run_eV": 0.667, "conduction_band_at_the_level_that_one_electron_for_each_dopant_would_reach": {"slope_over_the_undoped_band's": 0.9, "with_only_the_seven_nearest_put_down_to_the_array": 0.88, "with_the_array's_own_slowing": 0.77, "weight_kept_percent": 79, "on_the_dopant_percent": 4.0, "mostly_in_its_shell": "s", "on_the_replaced_atom_when_undoped_percent": 0.7}, "impurity_bands_in_the_gap": [{"mean_eV": 1.72, "range_eV": [1.49, 1.79], "filled_percent": 100, "on_the_dopant_percent": 30, "on_its_neighbours_percent": 43, "can_hold_electrons": 2}], "dopant's_own_levels": [{"shell": "s", "lies": "in the gap", "mean_eV": 1.74, "range_eV": [1.66, 1.79], "filled_percent": 100, "on_the_dopant_percent": 30}], "energies_looked_at_eV": [-1.2, 6.0]}, "no_result": {"HSE06": "It wasn't run in this cell."}, "agreement": "The methods agree on the number of free carriers."}, "run_times": ["PBEsol relaxation of a doped cell in VASP, 12 runs (28 to 63 atoms): 69 to 556 s each on 8 vCPUs (AMD EPYC).", "r²SCAN relaxation of a doped cell in VASP, 14 runs (28 to 175 atoms): 1,179 to 20,453 s each on 32 vCPUs (AMD EPYC, Intel Xeon).", "r²SCAN relaxation of a doped cell in VASP, 4 runs (28 atoms): 841 to 3,707 s each on 16 vCPUs (AMD EPYC).", "r²SCAN bands of the doped cell in VASP (175 atoms): 4,487 s on 32 vCPUs (AMD EPYC).", "r²SCAN bands of the undoped cell in VASP (175 atoms): 2,347 s on 32 vCPUs (AMD EPYC).", "TASK bands of the doped cell in VASP (175 atoms): 11,171 s on 32 vCPUs (AMD EPYC).", "TASK bands of the undoped cell in VASP (175 atoms): 14,621 s on 32 vCPUs (AMD EPYC).", "LAK bands of the doped cell in VASP (175 atoms): 4,489 s on 32 vCPUs (AMD EPYC).", "LAK bands of the undoped cell in VASP (175 atoms): 4,769 s on 32 vCPUs (AMD EPYC).", "r²SCAN stress of the doped cell in VASP (175 atoms): 6,545 s on 32 vCPUs (AMD EPYC).", "r²SCAN stress of the undoped cell in VASP (175 atoms): 6,287 s on 32 vCPUs (AMD EPYC)."]}